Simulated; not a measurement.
{"formula": "CsLiSiP2", "space_group": "C2/m", "property": "refractive index and optical absorption", "method": {"name": "r²SCAN+rVV10 by independent particles, moved to HSE06's gap, without excitons, local fields, phonons or spin–orbit coupling", "program": "dft", "known_error": "In our tests on 54 crystals with direct gaps over 1.2 eV, it missed the refractive index measured below the gap by 3% on average, while Abbe numbers were about a quarter too high, and absorption near the edge was often only half the measured."}, "notes": ["The onsets share the error of HSE06's gap. In our tests on 150 semiconductors to which it gave 1 to 4 eV, HSE06 missed the measured gap by 0.3 eV on average, and was up to about 1 eV too narrow in ionic ones.", "Coordinates of k are in the reciprocal axes of the conventional cell."], "caution": "Some of these results are doubtful; see the notes after them.", "values": {"refractive_index_at_long_wavelengths": 2.54, "electronic_permittivity": 6.47, "refractive_index_at_589_nm": 2.68, "refractive_index_at_589_nm_by_polarisation": {"along b": 2.62, "at 34° from a": 2.64, "at 44° from c": 2.79}, "birefringence_at_long_wavelengths": 0.194, "birefringence_at_589_nm": 0.162, "abbe_number": null, "onset_of_direct_absorption_at_1_per_μm_eV": 1.46, "onset_above_band_gap_eV": 0.31, "onset_of_direct_absorption_at_10_per_μm_eV": 2.91, "direct_absorption_at_589_nm_per_μm": 0.83, "efficiency_of_an_ideal_solar_cell_0.5_μm_thick_by_direct_absorption_percent": 20.3}, "structure": {"cell": {"a": 13.131, "b": 3.779, "c": 9.89, "beta": 99.18}, "sites": [["Cs", "4i", 0.148, 0, 0.15], ["Li", "4i", 0.1922, 0, 0.5647], ["Si", "4i", 0.4457, 0, 0.3552], ["P", "4i", 0.1096, 0, 0.7756], ["P", "4i", 0.3856, 0, 0.5581]], "relaxed_in": "r²SCAN+rVV10", "starting_structure": "a calculated one from the Alexandria database"}, "ground_state": {"method": "r²SCAN+rVV10", "program": "dft", "energy_above_hull_meV_per_atom": 52, "magnetic_order": "none"}, "notes_on_the_results": {"notes": ["Every transition is moved up by 0.47 eV, which makes the least direct gap 1.20 eV, as in HSE06. The band gap in HSE06 is 1.15 eV, and without phonons nothing is absorbed between the two.", "The transition across r²SCAN+rVV10's least direct gap, at a point near k = (0.97, 0, −0.18), is forbidden or nearly so: its Kane energy 2|p|²/m is under 0.01 eV. The first transition at that point whose mean Kane energy is 1 eV or more lies 2.54 eV higher.", "Some polarisation reaches 1 per μm at 1.34 eV, and at 2.84 eV all of them do, a spread of 1.50 eV. The first polarisation lies along b and the last at 21° from a, 90° apart. In between, the strongest absorption falls back to 1.2 per μm, at 2.31 eV.", "Up to 8 eV, the mean ε₂, smoothed by 0.1 eV, has peaks of 0.74 at 1.8 eV, 10 at 4.7 eV and 10 at 5.9 eV.", "Light of 589 nm lies above the direct gap, so the index there is the real part of a complex one, which we haven't tested and which can change fast with the wavelength. The mean index rises by 0.3109 from 656 to 486 nm, for an Abbe number of 5.4, which doesn't count, since the crystal absorbs at or near those wavelengths.", "Sunlight (AM1.5G) offers 42.3 mA/cm² above the band gap of 1.15 eV, of which a film 500 nm thick on a mirror, with no reflection at its front, absorbs 26.1. With only the radiative loss of a perfect absorber with that gap, a film's efficiency would be 20.3%.", "The remaining notes are on the crystal's structure and ground state.", "At its size, the gap in r²SCAN+rVV10 is typically 20 to 40% too narrow, by our tests, and can be under half the real one."]}, "run_times": {"this_property": ["HSE06 single point with band energies (10 atoms, 81 k-points, bands at 7 k-points): 23 s on 16 vCPUs (AMD EPYC).", "r²SCAN+rVV10 single point with independent-particle optics (10 atoms, 144 k-points, 71 bands, k·p interpolation between the k-points): 38 s on 4 vCPUs (Intel Xeon).", "r²SCAN+rVV10 single point with independent-particle optics (10 atoms, 144 k-points, 1 k-point for the optics, 16 empty bands): 21 s on 4 vCPUs (Intel Xeon).", "Together these used 10 vCPU-minutes."]}}